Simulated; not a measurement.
{"formula": "Cd8Te7Se", "space_group": "F-43m", "property": "point defect", "of": {"defect": "Se vacancy"}, "method": {"name": "HSE06 supercell at one k-point, with the atoms relaxed from where r²SCAN+rVV10 left them after a search in PBEsol, and corrected for its size, with r²SCAN+rVV10's changes of energy in a larger supercell of 128 atoms", "program": "VASP 6.6.1, with our DFT code for the band gap and the permittivities, and pydefect 0.10.1 for the correction", "known_error": "Seven anion vacancies' levels were 0.5 eV from measured ones on average; those tests had no larger supercell and no relaxation in the hybrid."}, "notes": ["Charges from +2 to 0 were calculated, in a supercell of 64 atoms whose images lie 12.9 Å apart. There, at one mean-value k-point, away from Γ, VASP relaxed seven defect structures with PBEsol, and then, with r²SCAN+rVV10, the best at each charge that the defect held. A relaxation stops, often at its first step in the second functional, once it is predicted to gain under 4 meV more in the first or 8 meV in the second, and that gain is counted. One that runs out of steps may have up to 50 meV left. The size correction (after Kumagai and Oba) uses a static permittivity of 10.5.", "The remaining notes are on the crystal's structure and ground state.", "Without spin–orbit coupling, a narrow gap in r²SCAN+rVV10 of a compound of Sb, Te, Hg or Tl can be too wide as well as too narrow.", "With spin–orbit coupling a gap in r²SCAN+rVV10 is usually too narrow, so it needn't be nearer the real one than the gap without."], "caution": "Some of these results are doubtful; see the notes after them.", "values": {"host_band_gap_eV": 1.4, "stable_charges": [2, 0], "further_charges_may_be_stable": true, "transition_levels": [{"charges": "+2/0", "above_valence_band_eV": 1.06, "below_conduction_band_eV": 0.35}]}, "structure": {"cell": {"a": 12.931}, "sites": [["Cd", "16e", 0.1254, 0.1254, 0.1254], ["Cd", "16e", 0.6201, 0.6201, 0.6201], ["Te", "4a", 0, 0, 0], ["Te", "24g", 0.5011, 0.25, 0.25], ["Se", "4b", 0.5, 0.5, 0.5]], "relaxed_in": "r²SCAN+rVV10", "starting_structure": "an ordered model of a disordered alloy, made by putting other elements into a structure from the Materials Project or the Crystallography Open Database and relaxing it with the learned potential PET-OMat"}, "ground_state": {"method": "r²SCAN+rVV10", "program": "our DFT code", "energy_above_hull_meV_per_atom": 7, "magnetic_order": "none"}, "notes_on_the_results": {"notes": ["VASP then relaxed the perfect cell and two of the defect's structures in HSE06, on the same lattice but without dispersion forces. The perfect cell's atoms moved by up to 0.01 Å, which gained 0.00 eV, and the defect's structures were given the same moves beforehand. The valence-band top is the perfect cell's highest level, moved by r²SCAN's step from its k-point to the true top. The gap of 1.40 eV is HSE06's by our DFT code on r²SCAN's structure, plus the 0.01 eV by which relaxing widened it at the cell's k-point. These values leave out spin–orbit coupling, which narrows the ground state's gap by 0.25 eV.", "With r²SCAN+rVV10, VASP also relaxed the states that are stable or nearly so in a larger supercell, of 128 atoms whose images lie 18.3 Å apart, and corrected them likewise. That changed their energies by −0.06 eV at +2 and +0.03 eV at 0. HSE06 wasn't run in that cell, and its energies at those charges are given the same changes.", "As the Fermi level rises through the gap, the defect's charge goes from +2 to 0. (+2/0) lies 1.06 eV above the valence-band top and 0.35 eV below the conduction-band bottom. It takes more than one electron at once (negative U), and there the charge +1 lies 0.29 eV higher by a hydrogen-like estimate. No negative state was found to be stable in the gap.", "Counting from the valence-band top, the study from r²SCAN+rVV10's energies, in HSE06's gap of 1.39 eV on r²SCAN's structure, has (+2/0) at 0.83 eV.", "At a charge of +2, its 4 nearest Cd (at first 2.70 Å away) move about 0.85 Å outwards. At a charge of 0, its 4 nearest Cd (at first 2.70 Å away) move by up to 0.8 Å outwards and 0.7 Å inwards.", "The defect's own relaxation in HSE06 gained 0.02 eV at +2 and 0.01 eV at 0.", "No run was made at a negative charge, since the search stops where PBEsol shows no level of the defect's own for more electrons, so such a state isn't ruled out.", "The remaining notes are on the crystal's structure and ground state.", "The ground state's band edges weren't searched for again with spin–orbit coupling, so its gap with that may be too wide."]}, "run_times": {"this_property": ["Our DFT code, r²SCAN single point, 2 runs (16 atoms): 13 s (16 k-points) and 24 s (4×4×4 k-mesh) on 4 vCPUs (AMD EPYC).", "Our DFT code, r²SCAN single point with band energies, 3 runs (16 atoms): from 15 s (16 k-points, bands at 2 k-points) to 37 s (16 k-points, bands at 22 k-points) on 4 vCPUs (AMD EPYC), summing to 67 s.", "Our DFT code, HSE06 single point with band energies (16 atoms, 3×3×3 k-mesh, bands at 1 k-point): 1.8 min on 16 vCPUs (AMD EPYC).", "Our DFT code, r²SCAN DFPT Γ-point phonons, permittivity and Born charges with their ground state (16 atoms, 4×4×4 k-mesh, 6×6×6 k-mesh for the density and further k-points of its own for the field's response): 3.1 min on 16 vCPUs (AMD EPYC).", "pydefect, finite-size charge corrections, 7 runs: 2 to 4 s each on 4 vCPUs, summing to 16 s.", "Its runs, timed or not, include those on the perfect crystal, and the semilocal search for the defect's structures."]}}